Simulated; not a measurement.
{"formula": "LiMn3Ti2O10", "space_group": "P1", "property": "band gap", "method": {"name": "HSE06, without phonons or spin–orbit coupling", "program": "dft", "known_error": "In our tests on 44 magnetic insulators of 3d metals, HSE06 missed the measured gap, mostly an edge of absorption, by 0.7 eV on average, and was usually too wide."}, "notes": ["Whether the gap is direct is judged in the zone of the magnetic cell, which is twice as large as the crystal's primitive cell and folds its bands.", "Excitations within a partly filled d shell can absorb light far below this gap.", "The remaining notes are on the crystal's structure and ground state.", "r²SCAN+U can choose the wrong magnetic order, or give one to a crystal that really has none."], "caution": "The crystal's structure or ground state is in some doubt; see the notes after the results.", "values": {"band_gap_eV": 3.41, "gap_type": "indirect", "least_direct_gap_eV": 3.49, "sizes_of_the_largest_moments_within_atomic_spheres_μB": {"Mn": 3.3}}, "structure": {"cell": {"a": 4.947, "b": 5.011, "c": 7.866, "alpha": 73.42, "beta": 72.73, "gamma": 83.13}, "sites": [["Li", "1a", 0, 0, 0], ["Mn", "1a", 0.1807, 0.392, 0.5365], ["Mn", "1a", 0.4877, 0.8899, 0.4323], ["Mn", "1a", 0.7959, 0.384, 0.3355], ["Ti", "1a", 0.3795, 0.4188, 0.1114], ["Ti", "1a", 0.5932, 0.3743, 0.7583], ["O", "1a", 0.0279, 0.6013, 0.1293], ["O", "1a", 0.1264, 0.182, 0.3794], ["O", "1a", 0.2982, 0.6234, 0.6455], ["O", "1a", 0.3559, 0.1744, 0.9759], ["O", "1a", 0.4564, 0.6097, 0.3092], ["O", "1a", 0.5213, 0.1653, 0.5577], ["O", "1a", 0.6036, 0.6123, 0.8954], ["O", "1a", 0.6887, 0.1557, 0.2148], ["O", "1a", 0.849, 0.5925, 0.4911], ["O", "1a", 0.9465, 0.1945, 0.7496]], "relaxed_in": "r²SCAN+U (U = 1.7 eV on Mn and 1.4 eV on Ti)", "starting_structure": "a calculated one from the Alexandria database"}, "ground_state": {"method": "r²SCAN+U", "program": "dft", "energy_above_hull_meV_per_atom": 78, "band_gap_eV": 2.25, "magnetic_order": "antiferromagnetic", "kind_of_order_is_decided_in_this_method": false}, "notes_on_the_results": {"notes": ["The remaining notes are on the crystal's structure and ground state.", "The magnetic order is undecided, since the lowest states are too close to rank with confidence.", "The gap depends on the order: in r²SCAN+U and on the same k-points, another state, with a net moment of 10.0 μB per formula unit, has a gap that is 0.25 eV narrower."]}, "run_times": {"this_property": ["HSE06 single point with band energies (32 atoms, 24 k-points, bands at 6 k-points, spin-polarised): 4.2 min on 16 vCPUs (Intel Xeon)."]}}